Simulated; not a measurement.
{"material": "amorphous SiO₂/largely crystalline HfO₂ with an oxide layer of 75% Ta and 25% In", "family": "dipole layers between amorphous silica and largely crystalline hafnia", "design": {"dopant": "In", "codopant": "Ta", "share": 75}, "added_cations_1e14_per_cm2": {"In": 1.81, "Ta": 5.44}, "method": "Learned potentials made this structure. NEP89 quenched the two films, and PET-MAD relaxed them, and then, with every mass set to 25 u, melted the middle of the stack at 5000 K, held it at 3200 K for 4.5 ps, cooled it to 1400 K in 9 ps and then to 100 K, and relaxed it. r²SCAN at 500 eV (PAW, Γ point, dipole correction) then relaxed it for up to 12 steps, towards 0.12 eV/Å. Atoms tagged 0 stayed where the potentials put them, and those tagged 2 moved as one body. The undoped stacks' and crystalline oxides' values were calculated beforehand in the DFT code, with the same PAW files. A threshold shift is the vacuum step of a blank, which is the same stack with a layer of HfO₂, less this stack's.", "check_against_measurements": "This method missed its check: for six elements, differences between mean shifts were 0.32 V off, where 0.25 was allowed and predicting no change gives 0.44. That supports a large change's direction, and not its size. The other quantities are unchecked. No measured shift was compared for In.", "limits": "There is no silicon channel, gate metal or fixed charge, and the layer was put at the interface by hand. The potentials have no explicit long-range electrostatics. PET-MAD's energies favour large dipoles more than r²SCAN's do, so it probably exaggerates differences between layers. The slab's free faces can set its gap. The melt's height is fixed by an assumed volume for each oxide, which the added thickness mostly repeats.", "note": "This is one small glass. Its step scatters from glass to glass by 0.6 to 1.2 V, depending on the layer, so only the mean of many is a prediction. A state's shares are as the DFT code divides it among the atoms, and another division would give other shares.", "zero_of_the_shifts": "The blank only adds HfO₂ to HfO₂, which should shift nothing, yet its vacuum step lies 0.26 ± 0.05 V from that of the stack with no layer, for an unknown cause. So the zero of these shifts is unsure by about that much, and those from the blank were mostly more negative than the measured ones. This layer's mean shift is negative from the blank and positive from the stack with no layer, so the calculation doesn't show which way it moves a threshold.", "threshold_shift_of_all_cells_V": {"mean": -0.148, "standard_error": 0.063, "cells": 125, "mean_from_the_stack_with_no_layer": 0.108}, "r2SCAN": {"vacuum_step_hafnia_less_silica_eV": -1.322, "slab_gap_eV": 3.751, "highest_filled_state_shares": {"O": 0.96, "Si": 0.0, "Hf": 0.03, "In": 0.0, "Ta": 0.01}, "lowest_empty_state_shares": {"O": 0.41, "Si": 0.01, "Hf": 0.07, "In": 0.18, "Ta": 0.33}, "threshold_shift_V": -0.455, "largest_force_left_eV_per_angstrom": 0.116, "dopants": {"In": {"effective_coordination_number": 4.89, "oxygen_bond_angstrom": 2.141, "share_of_its_oxygens_on_Si": 0.27, "share_of_its_oxygens_on_Hf": 0.64}, "Ta": {"effective_coordination_number": 4.77, "oxygen_bond_angstrom": 1.931, "share_of_its_oxygens_on_Si": 0.25, "share_of_its_oxygens_on_Hf": 0.75}}, "Si_O_Si_bridges": 41, "oxygens_on_one_Si": 14, "O_O_bonds": 0}, "structure_from_the_learned_potentials": {"cell_angstrom": [10.5, 10.5, 30.0], "elements": "O O Si O Si Si Si O O O O Si O O O O O O O Si O Si O Si O Si Si O O Si O Si O O O O O Si O O Si O Si Si O O Si O O O O Si Si O O O Si O Si O O O O O O O O Si O Si Si O O O O O Hf O O Hf Hf Hf O O Hf O O O O O Hf O O Hf Hf Hf Hf O O O O O Hf O Hf O O O Hf O O O O O O O Hf Hf Hf Hf Hf O Hf Hf O O O O O O Hf O O Hf O O O Hf O O Hf O O O O O In O O O O O O O O O In O O O O Ta O Ta Ta Ta O Ta Ta O", "tags": "10101110010010010110101010010010010000111011101000000100111001110110001011212111111121122221121212111121122121122222111111212111111121111221111111111111111111111111111111", "positions_angstrom": [[3.792, 1.487, 10.003], [4.858, 1.587, 7.613], [4.898, 6.764, 9.513], [4.294, 5.002, 6.691], [9.427, 1.124, 10.961], [1.125, 2.288, 12.524], [0.248, 0.571, 14.95], [9.667, 4.363, 6.095], [8.791, 8.791, 8.239], [0.43, 1.696, 11.186], [9.619, 6.216, 7.759], [8.195, 3.984, 6.716], [3.603, 7.405, 12.437], [8.882, 0.385, 5.144], [7.023, 5.058, 6.36], [8.32, 2.18, 10.446], [2.601, 3.229, 5.88], [1.692, 6.008, 11.186], [6.881, 4.336, 10.537], [2.325, 1.642, 5.98], [9.802, 6.108, 12.364], [7.65, 1.052, 5.99], [3.372, 5.014, 13.082], [9.894, 7.629, 8.495], [2.727, 2.497, 12.302], [5.708, 5.776, 6.948], [1.197, 8.036, 6.219], [9.532, 4.391, 10.601], [0.794, 8.129, 7.817], [0.125, 5.529, 6.665], [5.345, 7.988, 10.523], [8.999, 10.402, 8.244], [2.305, 1.253, 7.583], [4.328, 1.133, 13.845], [0.942, 1.291, 5.238], [7.701, 0.554, 7.542], [5.988, 5.991, 8.536], [3.509, 1.893, 8.49], [9.46, 0.087, 9.753], [0.613, 8.168, 12.33], [2.406, 10.415, 16.851], [0.524, 9.231, 5.367], [4.57, 8.578, 11.842], [3.206, 5.945, 11.784], [8.073, 4.043, 12.804], [8.339, 3.732, 8.313], [9.527, 4.483, 12.24], [3.242, 3.494, 8.5], [4.696, 9.592, 7.056], [5.389, 7.23, 6.286], [7.774, 2.646, 5.937], [4.857, 0.524, 6.355], [4.173, 8.086, 6.964], [5.42, 3.127, 12.378], [3.883, 7.493, 8.458], [3.593, 0.827, 5.371], [8.23, 3.694, 9.909], [9.346, 1.248, 15.116], [0.37, 6.89, 11.365], [1.544, 5.079, 7.325], [6.196, 0.616, 5.456], [8.943, 0.408, 12.299], [6.134, 0.623, 11.583], [10.119, 7.358, 10.052], [0.556, 6.672, 5.598], [5.563, 8.989, 13.031], [0.263, 3.644, 12.874], [10.387, 0.167, 5.724], [2.803, 8.039, 6.103], [2.924, 4.26, 7.095], [6.552, 4.329, 12.154], [10.269, 0.291, 7.334], [2.507, 2.726, 22.152], [8.493, 0.903, 22.048], [6.068, 4.459, 23.032], [6.799, 0.349, 14.739], [1.794, 6.205, 24.009], [2.983, 8.006, 20.31], [2.976, 4.452, 20.412], [1.821, 6.21, 20.279], [7.754, 1.497, 16.258], [8.762, 4.485, 19.956], [4.126, 5.694, 10.466], [8.491, 8.121, 22.017], [9.479, 0.957, 23.787], [4.952, 2.698, 21.595], [2.297, 2.981, 18.312], [6.067, 0.959, 23.039], [8.265, 2.706, 24.134], [3.123, 7.957, 23.97], [6.956, 6.211, 22.414], [0.738, 4.9, 16.939], [7.439, 4.412, 18.391], [1.794, 9.703, 24.012], [4.036, 7.918, 22.143], [6.957, 2.708, 22.414], [1.532, 2.954, 20.236], [8.263, 6.201, 24.129], [4.52, 4.232, 17.635], [10.108, 2.508, 19.78], [4.88, 0.827, 19.526], [7.181, 8.083, 18.658], [9.481, 4.457, 23.774], [6.122, 9.931, 17.082], [3.965, 3.274, 13.971], [3.119, 0.955, 23.96], [0.042, 2.699, 23.071], [7.928, 3.476, 15.941], [6.957, 9.709, 22.417], [8.5, 4.384, 22.04], [5.022, 6.212, 21.555], [8.262, 9.703, 24.14], [0.041, 6.204, 23.073], [0.041, 9.703, 23.082], [6.066, 7.959, 23.041], [0.754, 4.452, 24.847], [4.078, 4.451, 22.151], [3.904, 0.993, 21.98], [5.65, 9.563, 19.232], [10.148, 6.585, 16.866], [7.268, 10.121, 12.969], [3.388, 6.246, 15.967], [9.479, 7.957, 23.783], [8.899, 7.965, 19.994], [3.121, 4.459, 23.959], [7.792, 6.228, 20.585], [2.245, 0.999, 20.43], [2.54, 9.67, 22.139], [7.549, 2.73, 20.437], [1.084, 0.635, 16.346], [4.912, 10.218, 15.337], [5.008, 9.597, 21.356], [0.754, 0.957, 24.856], [8.746, 1.062, 19.919], [8.189, 8.36, 13.322], [0.072, 9.471, 14.679], [0.364, 4.787, 20.311], [1.793, 2.704, 24.007], [0.752, 7.951, 24.854], [8.31, 0.959, 18.018], [1.547, 9.544, 20.215], [4.631, 8.105, 18.091], [7.365, 9.825, 20.346], [2.575, 6.249, 22.181], [1.092, 1.245, 13.759], [3.713, 0.866, 16.673], [4.364, 2.219, 18.214], [8.554, 8.003, 16.255], [10.216, 6.493, 14.848], [3.678, 9.927, 11.614], [3.021, 9.203, 15.873], [5.43, 8.208, 15.354], [2.579, 6.112, 18.381], [1.093, 7.825, 17.113], [5.952, 2.275, 16.856], [9.373, 6.41, 18.684], [5.076, 6.314, 14.405], [10.043, 9.925, 19.854], [0.423, 7.703, 20.445], [6.444, 6.158, 16.401], [5.338, 4.264, 14.989], [4.396, 1.186, 11.768], [2.329, 9.713, 18.304], [2.551, 4.448, 17.036], [3.022, 7.599, 17.217], [9.922, 7.973, 13.811], [6.068, 5.766, 12.684], [6.809, 7.988, 16.813], [6.453, 4.225, 16.826], [2.669, 3.446, 15.485]]}, "structure_after_r2SCAN": {"cell_angstrom": [10.5, 10.5, 30.0], "elements": "O O Si O Si Si Si O O O O Si O O O O O O O Si O Si O Si O Si Si O O Si O Si O O O O O Si O O Si O Si Si O O Si O O O O Si Si O O O Si O Si O O O O O O O O Si O Si Si O O O O O Hf O O Hf Hf Hf O O Hf O O O O O Hf O O Hf Hf Hf Hf O O O O O Hf O Hf O O O Hf O O O O O O O Hf Hf Hf Hf Hf O Hf Hf O O O O O O Hf O O Hf O O O Hf O O Hf O O O O O In O O O O O O O O O In O O O O Ta O Ta Ta Ta O Ta Ta O", "tags": "10101110010010010110101010010010010000111011101000000100111001110110001011212111111121122221121212111121122121122222111111212111111121111221111111111111111111111111111111", "positions_angstrom": [[3.784, 1.494, 10.015], [4.858, 1.587, 7.613], [4.891, 6.756, 9.516], [4.294, 5.002, 6.691], [9.389, 1.122, 10.976], [1.069, 2.288, 12.578], [0.192, 0.523, 15.025], [9.667, 4.363, 6.095], [8.791, 8.791, 8.239], [0.389, 1.687, 11.236], [9.619, 6.216, 7.759], [8.195, 3.984, 6.716], [3.585, 7.409, 12.436], [8.882, 0.385, 5.144], [7.023, 5.058, 6.36], [8.298, 2.189, 10.453], [2.601, 3.229, 5.88], [1.68, 5.991, 11.219], [6.849, 4.332, 10.556], [2.325, 1.642, 5.98], [9.788, 6.117, 12.389], [7.65, 1.052, 5.99], [3.368, 5.01, 13.115], [9.894, 7.629, 8.495], [2.675, 2.477, 12.368], [5.708, 5.776, 6.948], [1.197, 8.036, 6.219], [9.494, 4.412, 10.615], [0.794, 8.129, 7.817], [0.125, 5.529, 6.665], [5.344, 7.976, 10.528], [8.999, 10.402, 8.244], [2.305, 1.253, 7.583], [4.268, 1.131, 13.903], [0.942, 1.291, 5.238], [7.701, 0.554, 7.542], [5.988, 5.991, 8.536], [3.509, 1.893, 8.49], [9.449, 0.102, 9.754], [0.606, 8.167, 12.343], [2.336, 10.38, 16.948], [0.524, 9.231, 5.367], [4.572, 8.564, 11.851], [3.199, 5.939, 11.807], [8.048, 4.046, 12.822], [8.339, 3.732, 8.313], [9.497, 4.494, 12.252], [3.242, 3.494, 8.5], [4.696, 9.592, 7.056], [5.389, 7.23, 6.286], [7.774, 2.646, 5.937], [4.857, 0.524, 6.355], [4.173, 8.086, 6.964], [5.386, 3.137, 12.421], [3.883, 7.493, 8.458], [3.593, 0.827, 5.371], [8.202, 3.701, 9.914], [9.23, 1.06, 15.244], [0.364, 6.891, 11.38], [1.544, 5.079, 7.325], [6.196, 0.616, 5.456], [8.883, 0.413, 12.311], [6.097, 0.64, 11.674], [10.119, 7.351, 10.056], [0.556, 6.672, 5.598], [5.57, 8.959, 13.042], [0.234, 3.665, 12.89], [10.387, 0.167, 5.724], [2.803, 8.039, 6.103], [2.924, 4.26, 7.095], [6.522, 4.328, 12.18], [10.269, 0.291, 7.334], [2.387, 2.7, 22.297], [8.358, 0.87, 22.199], [5.945, 4.435, 23.178], [6.693, 0.354, 14.806], [1.67, 6.182, 24.155], [2.889, 7.98, 20.422], [2.876, 4.425, 20.546], [1.729, 6.18, 20.394], [7.66, 1.405, 16.4], [8.668, 4.47, 20.106], [4.114, 5.694, 10.478], [8.372, 8.09, 22.166], [9.355, 0.933, 23.933], [4.834, 2.666, 21.744], [2.215, 2.963, 18.411], [5.943, 0.935, 23.185], [8.141, 2.683, 24.279], [3.0, 7.933, 24.116], [6.833, 6.187, 22.56], [0.676, 4.886, 17.029], [7.368, 4.378, 18.517], [1.67, 9.679, 24.158], [3.914, 7.895, 22.29], [6.833, 2.684, 22.56], [1.458, 2.915, 20.35], [8.139, 6.177, 24.275], [4.462, 4.211, 17.712], [10.034, 2.451, 19.953], [4.877, 0.808, 19.566], [7.11, 8.075, 18.767], [9.357, 4.433, 23.92], [6.078, 9.91, 17.13], [3.939, 3.263, 14.034], [2.996, 0.931, 24.106], [-0.082, 2.675, 23.216], [7.889, 3.388, 16.081], [6.833, 9.685, 22.563], [8.374, 4.38, 22.19], [4.904, 6.19, 21.702], [8.139, 9.679, 24.286], [-0.082, 6.18, 23.219], [-0.083, 9.679, 23.228], [5.942, 7.935, 23.187], [0.63, 4.428, 24.992], [3.957, 4.427, 22.299], [3.792, 0.968, 22.159], [5.567, 9.53, 19.364], [10.069, 6.561, 16.965], [7.241, 10.133, 13.057], [3.319, 6.226, 16.058], [9.355, 7.933, 23.928], [8.812, 7.944, 20.14], [2.998, 4.435, 24.104], [7.692, 6.211, 20.726], [2.213, 0.969, 20.555], [2.419, 9.639, 22.285], [7.458, 2.714, 20.596], [1.034, 0.619, 16.415], [4.839, 10.186, 15.408], [4.888, 9.586, 21.487], [0.63, 0.933, 25.002], [8.646, 1.035, 20.076], [8.194, 8.389, 13.422], [0.136, 9.42, 14.712], [0.272, 4.754, 20.422], [1.669, 2.68, 24.153], [0.629, 7.927, 25.0], [8.184, 0.915, 18.19], [1.463, 9.523, 20.333], [4.564, 8.098, 18.18], [7.27, 9.778, 20.498], [2.456, 6.229, 22.316], [0.972, 1.286, 13.842], [3.652, 0.821, 16.755], [4.281, 2.194, 18.285], [8.502, 8.005, 16.381], [10.17, 6.493, 14.936], [3.681, 9.917, 11.629], [2.939, 9.153, 15.987], [5.371, 8.177, 15.415], [2.54, 6.06, 18.498], [1.019, 7.771, 17.273], [5.866, 2.244, 16.926], [9.3, 6.414, 18.799], [5.066, 6.281, 14.481], [9.957, 9.907, 20.019], [0.333, 7.68, 20.589], [6.41, 6.13, 16.506], [5.317, 4.25, 15.059], [4.354, 1.186, 11.802], [2.236, 9.718, 18.416], [2.485, 4.428, 17.13], [2.956, 7.552, 17.327], [9.926, 7.944, 13.842], [6.052, 5.759, 12.74], [6.758, 7.973, 16.919], [6.415, 4.186, 16.924], [2.658, 3.447, 15.567]]}, "run_times": ["melt and quench of 2 cells with the learned potential PET-MAD, 64 runs (170 atoms): 2,376 to 5,275 s each on 4 vCPUs (AMD EPYC, Intel Xeon).", "r²SCAN relaxation, 128 runs (170 atoms): 103 to 959 s each on 16 vCPUs (AMD EPYC, Intel Xeon).", "HSE06 single point, 4 runs (170 atoms): 453 to 756 s each on 16 vCPUs (AMD EPYC, Intel Xeon)."]}